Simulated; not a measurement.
{"formula": "TaMnRuRh", "space_group": "F-43m", "property": "surface energy and work function", "of": {"face": "(1 1 1)", "terminations": ["Mn, with Ru at 0.90 Å beneath it as cut", "Rh, with Ta at 0.89 Å beneath it as cut"]}, "method": {"name": "r²SCAN on a slab", "program": "dft", "known_error": "In our r²SCAN tests on four faces of Fe and Ni, work functions were 0.25 to 1.0 eV too low, and Fe's mean surface energy matched measurement; other magnets' are untested."}, "notes": ["The slab was started in the crystal's magnetic order, and no other was tried at the face.", "The surface stress is rough: in our test on one face of a metal, it went from 0.8 to 1.9 N/m with the mesh and the thickness.", "The moments are sizes, for each element's outermost atoms, however deep those lie. Each is within a sphere whose radius is about 0.4 of its atom's shortest bond, so a change in that bond at the face changes the value by that alone.", "The cut breaks 18.0 Mn–Rh (2.68 Å), 18.0 Ru–Rh (3.10 Å), 18.0 Ta–Mn (3.10 Å), 6.0 Mn–Ru (2.68 Å), 6.0 Ta–Rh (2.68 Å) and 6.0 Ta–Ru (2.68 Å) bonds per nm², for the two new faces together.", "The slab's two sides differ, so its energy and stress are their means, and any pair of numbers is in the order of the terminations.", "The slab is bare and stoichiometric. A learned potential (PET-OMat) chose its cut and starting positions, from which r²SCAN relaxed it, with its middle held. A reconstruction may have been missed, and no other thickness was tried.", "The values leave out spin–orbit coupling.", "The remaining notes are on the crystal's structure and ground state.", "r²SCAN can give a metal moments that are too large, or that the real one lacks, and can choose the wrong order."], "values": {"mean_surface_energy_J_per_m2": 2.75, "work_function_eV": [4.17, 4.39], "mean_tensile_surface_stress_averaged_over_directions_N_per_m": 2.8, "outer_atoms_move_out_from_slab_middle_A": [{"Mn": -0.02}, {"Rh": -0.17}], "moment_within_spheres_of_topmost_atoms_μB": [{"Mn": 4.22, "Ru": 0.1, "Rh": 0.34}, {"Mn": 3.82, "Ru": 0.48, "Rh": 0.26}], "their_moment_within_spheres_in_the_crystal_μB": [{"Mn": 3.97, "Ru": 0.47, "Rh": 0.46}, {"Mn": 3.97, "Ru": 0.47, "Rh": 0.46}]}, "structure": {"cell": {"a": 6.198}, "sites": [["Ta", "4a", 0, 0, 0], ["Mn", "4b", 0.5, 0.5, 0.5], ["Ru", "4c", 0.25, 0.25, 0.25], ["Rh", "4d", 0.75, 0.75, 0.75]], "relaxed_in": "r²SCAN", "starting_structure": "a calculated one from the Alexandria database", "slab": {"atoms": 12, "thickness_A": 10.7, "surface_cell": {"a": 4.38, "b": 4.38, "gamma": 120.0}}}, "ground_state": {"method": "r²SCAN", "program": "dft", "energy_above_hull_meV_per_atom": 0, "magnetic_order": "ferromagnetic"}, "notes_on_the_results": {"notes": ["Another cut of this face gives 2.86 J/m², as the mean of its two sides."]}, "run_times": {"this_property": ["The learned potential PET-OMat, first guess at the structure, which DFT may not use (4 atoms): 7 s on 4 vCPUs (AMD EPYC).", "The learned potential PET-OMat, screening and relaxations of candidate slabs, 3 runs (at most 96 atoms): from 29 s (1 face) to 57 s (8 faces) on 16 vCPUs (AMD EPYC), summing to 1.9 min.", "r²SCAN relaxation in a fixed cell, 5 runs (spin-polarised, cell with vacuum, 5 steps): from 15 s (12 atoms, 81 k-points) to 1.8 min (32 atoms, 36 k-points) on 16 vCPUs, summing to 4.3 min.", "r²SCAN single point, 7 runs (spin-polarised): from 30 s (8 atoms, 1,701 k-points) to 4.2 min (32 atoms, 81 k-points, cell with vacuum) on 16 vCPUs, summing to 12 min.", "r²SCAN single point, 3 runs (4 atoms, spin-polarised): from 56 s (3,211 k-points) to 4.3 min (3,510 k-points) on 4 vCPUs, summing to 7.6 min.", "Together these used 5.4 vCPU-hours.", "These runs were for 5 cuts of its faces together."]}}